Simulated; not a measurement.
{"formula": "Mg2CoRuP2", "space_group": "Ibam", "property": "band gap", "method": {"name": "HSE06, without phonons or spin–orbit coupling", "program": "dft", "known_error": "In our tests HSE06 closed several narrow gaps, of up to 0.3 eV, and an optical one of 0.75 eV. A zero can also be false where the real crystal has a lower symmetry."}, "notes": ["The run keeps the crystal's symmetry, so it could miss a gap that needs orbitals or charges to order.", "An atomic sphere holds only a third to three quarters of a 4d or 5d ion's spin.", "The remaining notes are on the crystal's structure and ground state.", "r²SCAN puts the magnetic metals Cr, Fe and Co too low in energy beside many of their compounds, so one that has been made can seem unstable, most of all where that element is among its competing phases.", "r²SCAN can give a metal moments that are too large, or that the real one lacks, and can choose the wrong order."], "caution": "The crystal's structure or ground state is in some doubt; see the notes after the results.", "values": {"band_gap_eV": 0.0, "sizes_of_the_largest_moments_within_atomic_spheres_μB": {"Co": 0.95, "Ru": 0.12}}, "structure": {"cell": {"a": 5.448, "b": 11.648, "c": 5.57}, "sites": [["Mg", "8j", 0.2427, 0.1661, 0], ["Co", "4a", 0, 0, 0.25], ["Ru", "4b", 0.5, 0, 0.25], ["P", "8j", 0.2373, 0.891, 0]], "relaxed_in": "r²SCAN", "starting_structure": "a calculated one from the Alexandria database"}, "ground_state": {"method": "r²SCAN", "program": "dft", "energy_above_hull_meV_per_atom": 81, "band_gap_eV": 0.0, "magnetic_order": "antiferromagnetic", "kind_of_order_is_decided_in_this_method": false}, "notes_on_the_results": {"notes": ["The remaining notes are on the crystal's structure and ground state.", "The magnetic order is undecided, since the lowest states are too close to rank with confidence."]}, "run_times": {"this_property": ["HSE06 single point with band energies (24 atoms, 75 k-points, bands at 14 k-points, spin-polarised): 57 s on 32 vCPUs (AMD EPYC).", "HSE06 single point (24 atoms, 75 k-points, spin-polarised): 70 s on 16 vCPUs (AMD EPYC).", "Together these used 49 vCPU-minutes."]}}